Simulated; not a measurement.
{"formula": "Ca3LaSe4", "space_group": "I4/mmm", "property": "electric field gradients and quadrupole couplings", "method": {"name": "r²SCAN+rVV10", "program": "dft", "known_error": "In our tests on 74 crystals, 83 quadrupole couplings of various elements lay typically 10% from the measured ones, and within 25% four times in five, though small ones can be far off."}, "notes": ["The gradients are for atoms at rest. Vzz is the tensor's principal value of largest size. A coupling is the size of eQVzz/h, for the isotope's tabulated quadrupole moment Q (Stone, IAEA, INDC(NDS)-0833, 2021). A site's number counts its element's sites in the structure's order."], "structure": {"cell": {"a": 5.956, "c": 11.907}, "sites": [["Ca", "2a", 0, 0, 0], ["Ca", "4d", 0, 0.5, 0.25], ["La", "2b", 0, 0, 0.5], ["Se", "4c", 0, 0.5, 0], ["Se", "4e", 0, 0, 0.2458]], "relaxed_in": "r²SCAN+rVV10", "starting_structure": "a calculated one from the Alexandria database"}, "values": {"sites": {"Ca1": {"Vzz_1e21_V_per_m2": -0.59, "asymmetry": 0.0, "isotope": "43Ca", "quadrupole_coupling_size_MHz": 0.579, "highest_NQR_line_MHz": 0.124}, "Ca2": {"Vzz_1e21_V_per_m2": 0.12, "asymmetry": 0.0, "isotope": "43Ca", "quadrupole_coupling_size_MHz": 0.122, "highest_NQR_line_MHz": 0.026}, "La": {"Vzz_1e21_V_per_m2": 2.08, "asymmetry": 0.0, "Vzz_axis": "along c (towards a neighbouring Se)", "isotope": "139La", "quadrupole_coupling_size_MHz": 10.4, "highest_NQR_line_MHz": 2.22}, "Se1": {"Vzz_1e21_V_per_m2": -3.57, "asymmetry": 0.13}, "Se2": {"Vzz_1e21_V_per_m2": -1.76, "asymmetry": 0.0}}}, "ground_state": {"method": "r²SCAN+rVV10", "program": "dft", "energy_above_hull_meV_per_atom": 46, "magnetic_order": "none"}, "notes_on_the_results": {"notes": ["At Ca1, Ca2, Se1 and Se2, a coarser mesh of k-points may change the gradient by up to a quarter, or by 0.04 × 10²¹ V/m² where it is small."]}, "run_times": {"this_property": ["r²SCAN+rVV10 single point with electric field gradients, 2 runs (8 atoms): 6 s (972 k-points) and 24 s (2,025 k-points) on 16 vCPUs."]}}